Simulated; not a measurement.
{"formula": "SrSiN2", "space_group": "P2_1/c", "property": "point defect", "of": {"defect": "interstitial Sr"}, "method": {"name": "r²SCAN supercell at one k-point, searched from several starting structures in PBEsol, relaxed in VASP, given its energies by single points in our DFT code, corrected for its size, and set against HSE06's band edges", "program": "VASP 6.6.1 for the supercells' structures, with our DFT code for their energies, our DFT code for the band edges and the permittivity, and pydefect 0.10.1 for the correction", "known_error": "This sort of defect wasn't checked systematically, but donors' levels deeper than 0.1 eV were 0.4 eV from measured ones on average, and anion vacancies' 0.6 eV; formation energies were 0.5 eV off for Schottky and Frenkel pairs, nearly all in halides, and a like calculation of neutral oxygen vacancies was 0.8 eV off. All those tests but the oxygen vacancies' had VASP's energies for the supercells, and not our DFT code's. The cells weren't relaxed again in our DFT code, which would usually change the energies only slightly. A capture's relaxation and emission peak are more sensitive to that."}, "notes": ["Charges from +2 to 0 were calculated, in a supercell of 64 atoms whose images lie 9.6 Å apart. There, at one mean-value k-point, away from Γ, VASP relaxed eight defect structures with PBEsol, and then, with r²SCAN, the best at each charge that the defect held. A relaxation stops, often at its first step in the second functional, once it is predicted to gain under 4 meV more in the first or 8 meV in the second, and that gain is counted. One that runs out of steps may have up to 50 meV left. The size correction (after Kumagai and Oba) uses a static permittivity of 13.7 to 16.0 by axis.", "N₂ is taken as no richer than at 1000 K and 1 bar, and all else is at 0 K.", "Only its likeliest places were calculated, so a lower one may have been missed. Only the nearest neighbours are listed, so longer bonds may be left out. HSE06 often makes so wide a gap too narrow, by a few tenths of an eV or, in the widest, by over 2 eV, so levels may lie further from one edge or both than is given, and one just inside the true gap may be missed. The edges' error also passes into the formation energies of charged states, and of those with a shallow or localised carrier.", "The remaining notes are on the crystal's structure and ground state.", "The gap in r²SCAN is typically 20 to 30% too narrow, by our tests."], "caution": "Some of these results are doubtful; see the notes after them.", "values": {"host_band_gap_eV": 4.08, "stable_charges": [2, 1, 0], "further_charges_may_be_stable": true, "transition_levels": [{"charges": "+2/+1", "above_valence_band_eV": 3.1, "below_conduction_band_eV": 0.98}, {"charges": "+1/0", "above_valence_band_eV": 3.67, "below_conduction_band_eV": 0.41}], "formation_energy_with_fermi_level_at_valence_band_top_eV": {"+2": 0.61, "+1": 3.71, "0": 7.38}, "formation_energy_with_fermi_level_in_mid_gap_eV": 4.69, "growth_for_these_energies": {"favours_the_defect": "most", "chemical_potentials_from_elements_at_0_K_eV": {"Sr": -0.06}, "in_equilibrium_with": ["solid Sr₅Si₂N₆ from the Materials Project", "solid Sr₂Si from the Materials Project"]}, "opposite_growth": {"chemical_potentials_from_elements_at_0_K_eV": {"Sr": -1.63}, "in_equilibrium_with": ["N₂ gas at 1000 K and 1 bar", "solid Sr₂Si₅N₈ from the Materials Project"], "adds_to_formation_energy_eV": 1.57}, "unpaired_electrons": {"+2": 0, "+1": 1, "0": 0}, "capture_of_a_carrier": {"charge_before": 1, "captures": "hole", "zero_phonon_line_eV": 3.1, "relaxation_energy_eV": null, "mean_phonon_energy_meV": null, "huang_rhys_factor": null, "classical_barrier_to_nonradiative_capture_eV": null, "emission_peak_if_radiative_eV": null, "emission_width_at_300_K_eV": null}}, "structure": {"cell": {"a": 5.995, "b": 7.273, "c": 5.509, "beta": 113.49}, "sites": [["Sr", "4e", 0.1617, 0.0707, 0.3241], ["Si", "4e", 0.3926, 0.6413, 0.4343], ["N", "4e", 0.2819, 0.7274, 0.1188], ["N", "4e", 0.2932, 0.0899, 0.9162]], "relaxed_in": "r²SCAN", "starting_structure": "a measured one from the Crystallography Open Database"}, "ground_state": {"method": "r²SCAN", "program": "our DFT code", "energy_above_hull_meV_per_atom": 0, "magnetic_order": "none"}, "notes_on_the_results": {"notes": ["Aligned by the mean electrostatic potential, HSE06's valence-band top lies 0.58 eV below r²SCAN's, and its conduction-band bottom 0.09 eV above r²SCAN's, whose gap is 3.41 eV with the supercell's settings. Unless it is said below, a deep level stays put while those edges move, so its depth changes by that edge's shift.", "The formation energies and levels are from single points in our DFT code with r²SCAN, at the same k-point, on the structures that VASP relaxed: the perfect cell's and the defect's at charges of +2, +1 and 0. The elements' energies are our DFT code's too, as the chemical potentials are. The structures, the spins, the orbitals that decide which states count and the relaxation that follows a capture are VASP's. So are r²SCAN's own gap and band edges above.", "At a charge of +2, it has 8 N at 2.55 to 2.93 Å, 2 Sr at 2.70 Å and 6 Si at 2.81 to 3.03 Å, and 2 Sr atoms have moved 0.8 Å away from it. At a charge of +1, with one unpaired electron and 68% of the atoms' spin on two Sr, it has 7 N at 2.45 to 2.93 Å, 2 Sr at 2.64 to 2.94 Å and 4 Si at 2.74 to 2.94 Å, and one Sr atom has moved 1.3 Å away from it. At a charge of 0, it has 6 N at 2.44 to 2.85 Å, 1 Sr at 2.61 Å and 3 Si at 2.77 to 2.90 Å, and one Sr atom has moved 1.3 Å away from it.", "From its element at 0 K, whatever else that would form, it costs 0.06 eV less.", "At a charge of +1 the defect can capture a hole from the valence-band top, which frees 3.10 eV. The energy that the atoms then give to phonons is too sensitive to the small forces that were left on the initial structure, so it isn't given, and nor is what follows from it. Any error in HSE06's gap passes into these energies.", "No run was made at a negative charge, since the search stops where PBEsol shows no level of the defect's own for more electrons, so such a state isn't ruled out."]}, "run_times": {"this_property": ["Our DFT code, r²SCAN single point, 5 runs: from 7 s (16 atoms, 48 k-points) to 64 s (65 atoms, 1 k-point, spin-polarised, charged cell) on 4 vCPUs, summing to 3.2 min.", "Our DFT code, HSE06 single point with band energies (16 atoms, 24 k-points, bands at 3 k-points): 47 s on 16 vCPUs (AMD EPYC).", "Our DFT code, r²SCAN single point with band energies (16 atoms, 90 k-points, bands at 4 k-points): 13 s on 4 vCPUs (AMD EPYC).", "Our DFT code, r²SCAN DFPT Γ-point phonons, permittivity and Born charges with their ground state (16 atoms, 48 k-points, further k-points of its own for the field's response): 28 s on 16 vCPUs (AMD EPYC).", "pydefect, finite-size charge corrections, 9 runs: 2 to 3 s each on 4 vCPUs (AMD EPYC), summing to 19 s.", "Its runs, timed or not, include those on the perfect crystal, and any on an element, but not those behind its hull of competing phases."]}}